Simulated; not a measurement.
{"formula": "Lu2V2O7", "space_group": "Fd-3m", "property": "pair of antisites", "of": {"defect": "Lu and V on each other's sites", "charge": 0}, "method": {"name": "r²SCAN+U (U = 1 eV on V) supercell, relaxed in a fixed cell", "program": "dft", "known_error": "It wasn't checked against measurement; in seven tests a larger cell changed it by up to 0.34 eV, and may change it by more where the two atoms aren't neighbours or leave their sites."}, "notes": ["Two nearby atoms of unlike elements, from among Lu and V, were exchanged in a ferromagnetic supercell of 132 atoms that repeats every 12.1 Å, and all atoms were relaxed in the fixed cell.", "Only the neutral defect was calculated, though in a crystal with a gap a charged one may cost less.", "The remaining notes are on the crystal's structure and ground state.", "r²SCAN+U can choose the wrong magnetic order, or give one to a crystal that really has none.", "A U can give moments to a compound with one d electron that really has none, as it does the metal SrVO₃, and VO₂, whose ions really pair."], "caution": "Some of these results are doubtful; see the notes after them.", "values": {"energy_to_exchange_two_nearby_atoms_eV": 1.91}, "structure": {"origin_choice": 2, "cell": {"a": 9.904}, "sites": [["Lu", "16c", 0, 0, 0], ["V", "16d", 0.5, 0.5, 0.5], ["O", "8a", 0.125, 0.125, 0.125], ["O", "48f", 0.4178, 0.125, 0.125]], "relaxed_in": "r²SCAN+U (U = 1 eV on V)", "starting_structure": "a calculated one from the Materials Project"}, "ground_state": {"method": "r²SCAN+U", "program": "dft", "energy_above_hull_meV_per_atom": 35, "magnetic_order": "ferromagnetic"}, "notes_on_the_results": {"notes": ["The pair is Lu–V (3.50 Å), whose exchange takes 1.91 eV.", "The mean distance to the atoms that were nearest to each site goes from 2.14 to 2.01 Å with V on Lu's site (2 O) and from 1.93 to 2.15 Å with Lu on V's site (6 O). The distances that shorten by 0.4 Å or more, to under 3.6 Å, are 1 O–V from 2.41 to 2.00 Å, 1 V–V from 3.50 to 3.10 Å and 1 O–V from 4.00 to 3.50 Å.", "The exchanged atoms' moments: V +1.6 μB, against +0.8 on its own site. Each is counted in a sphere whose size follows the atom's shortest bond, so part of a change can come from that. The crystal's gap in r²SCAN+U is 0.55 eV, and the swap leaves no level deep in it, and no free electrons or holes.", "With a U, electrons can settle in several states. Those beside the swap weren't fully searched, and no start moved an electron between atoms, so a lower state may have been missed.", "A learned potential (PET-OMat) gave DFT its first guess. It also pushed the atoms around this pair to look for other minima, and the lowest that it reached in that way led DFT to a higher form. Also relaxed: the same pair from a pushed guess, 0.04 eV higher."]}, "run_times": {"this_property": ["The learned potential PET-OMat, relaxations of a supercell with an antisite pair (132 atoms, 1 defect position): 2.5 min on 16 vCPUs (AMD EPYC).", "r²SCAN+U relaxation in a fixed cell, 3 runs (132 atoms, 8 k-points, spin-polarised): from 10 min (8 steps) to 42 min (31 steps) on 16 vCPUs (AMD EPYC), summing to 79 min.", "r²SCAN+U single point, 4 runs (132 atoms, spin-polarised): from 4.6 min (8 k-points) to 10 min (3×3×3 k-mesh) on 16 vCPUs (AMD EPYC), summing to 30 min.", "r²SCAN+U single point, 2 runs (22 atoms, spin-polarised): 22 s (48 k-points) and 54 s (162 k-points) on 4 vCPUs (AMD EPYC).", "Together these used 30 vCPU-hours.", "Its runs, timed or not, include those on the perfect crystal."]}}